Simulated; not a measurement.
{"formula": "AgCuS", "space_group": "Pnma", "property": "point defect", "of": {"defect": "interstitial H"}, "method": {"name": "HSE06 supercell at one k-point, with the atoms held where r²SCAN left them after a search in PBEsol, and corrected for its size", "program": "VASP 6.6.1, with our DFT code for the band gap and the permittivities, and pydefect 0.10.1 for the correction", "known_error": "Hydrogen's levels were 0.09 eV from measured ones on average in eight semiconductors."}, "notes": ["Charges from +1 to −1 were calculated, in a supercell of 48 atoms whose images lie 10.3 Å apart. There, at one mean-value k-point, away from Γ, VASP relaxed eleven defect structures with PBEsol, and then, with r²SCAN, the best at each charge that the defect held. A relaxation stops, often at its first step in the second functional, once it is predicted to gain under 4 meV more in the first or 8 meV in the second, and that gain is counted. One that runs out of steps may have up to 50 meV left. The size correction (after Kumagai and Oba) uses a static permittivity of 12 to 22 by axis.", "Only its likeliest places were calculated, so a lower one may have been missed. Only the nearest neighbours are listed, so longer bonds may be left out.", "The remaining notes are on the crystal's structure and ground state.", "A measured crystal that otherwise matches it is reported with a distortion to a lower symmetry, which the calculated one lacks.", "r²SCAN puts Cu's and Ag's filled d levels too high, so such a compound's gap is typically 0.6 to 1.1 eV too narrow, and can close."], "structure": {"cell": {"a": 8.156, "b": 3.98, "c": 6.577}, "sites": [["Ag", "4c", 0.0127, 0.25, 0.1787], ["Cu", "4c", 0.24, 0.25, 0.8015], ["S", "4c", 0.2268, 0.25, 0.4519]], "relaxed_in": "r²SCAN", "starting_structure": "a measured one from the Crystallography Open Database"}, "values": {"host_band_gap_eV": 1.22, "stable_charges": [1, -1], "transition_levels": [{"charges": "+1/-1", "above_valence_band_eV": 0.59, "below_conduction_band_eV": 0.63}]}, "ground_state": {"method": "r²SCAN", "program": "our DFT code", "energy_above_hull_meV_per_atom": 17, "magnetic_order": "none"}, "notes_on_the_results": {"notes": ["VASP then ran HSE06 on three of the defect's structures and on the perfect cell, with the atoms held. Those are the states that were stable in r²SCAN or might become so, and the hybrid hasn't tested any other charge. The valence-band top is the perfect cell's highest level, moved by r²SCAN's step from its k-point to the true top, and the gap of 1.2 eV is HSE06's by our DFT code.", "As the Fermi level rises through the gap, the defect's charge goes from +1 to −1. (+1/−1) lies 0.59 eV above the valence-band top and 0.63 eV below the conduction-band bottom. It takes more than one electron at once (negative U), and there the charge 0 lies 0.54 eV higher by a hydrogen-like estimate.", "Counting from the valence-band top, the study from r²SCAN's energies, in the same gap, has (+1/−1) at 0.61 eV.", "At a charge of +1, it has 1 S at 1.38 Å. At a charge of −1, it has 2 Cu at 1.65 to 1.80 Å and 2 Ag at 2.10 Å.", "The remaining notes are on the crystal's structure and ground state.", "The crystal's relaxation began in space group Pmc2_1 with 12 atoms in the primitive cell, and ended within 0.03 Å of the higher symmetry of space group Pnma."]}, "run_times": {"this_property": ["Our DFT code, r²SCAN single point (12 atoms, 54 k-points): 10 s on 4 vCPUs (AMD EPYC).", "Our DFT code, HSE06 single point with band energies (12 atoms, 72 k-points, bands at 2 k-points): 2.3 min on 16 vCPUs (AMD EPYC).", "Our DFT code, r²SCAN single point with band energies (12 atoms, 108 k-points, bands at 4 k-points): 13 s on 4 vCPUs (AMD EPYC).", "Our DFT code, r²SCAN DFPT Γ-point phonons, permittivity and Born charges with their ground state (12 atoms, 200 k-points, further k-points of its own for the field's response): 2.1 min on 16 vCPUs (AMD EPYC).", "pydefect, finite-size charge corrections, 13 runs: 2 to 4 s each on 4 vCPUs (AMD EPYC), summing to 45 s.", "Its runs, timed or not, include those on the perfect crystal, and the semilocal search for the defect's structures."]}}